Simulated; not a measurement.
{"formula": "Y4PSe3", "space_group": "I4/mmm", "property": "orbital make-up of the electronic states", "method": {"name": "r²SCAN, with Löwdin's projections of the states", "program": "our DFT code", "known_error": "In our tests on 61 crystals, our DFT code and VASP agreed within 0.05 eV on a centre and 1 point on a share nine times in ten, but another choice of orbitals often changes a share by 10 to 60% of itself, and typically moves a centre by 0.1 eV, or by 0.3 for an early metal's d and 0.7 for a metal's p."}, "notes": ["Our DFT code projects the states on free atoms' orbitals, made orthogonal by Löwdin's method, and our own script averages over energy, so counts and shares are approximate.", "A shell's centre is the mean energy of the middle 80% of its filled states, over all its element's atoms, and its marks are the means around their 10% and 90% points. Its count includes its share of the bonds, so a formally empty shell has one too.", "Energies are from the Fermi level, and states are counted down to −17 eV. A shell may have gaps between its marks, so its centre is a mean and needn't be a level. Weight in a distant band can pull a mark far out, and the centre too.", "Densities of states are of both spins, and are converged to about 5%, except beside narrow peaks and in dips. Those at the Fermi level are averaged over about 0.1 eV, so beside a steep edge they take in its tail.", "The rest of the states lies in shells that aren't named, such as most elements' outer s, or in no orbital, as between the atoms. Most metals' empty p shells aren't projected on, so their neighbours' counts and shares take in part of that weight.", "The d shell of Y is wide enough to take in part of the neighbours' states, so its weight in the filled states and at the Fermi level can be too high.", "These states are calculated without spin–orbit coupling, which would split Se 4p."], "structure": {"cell": {"a": 5.728, "c": 11.54}, "sites": [["Y", "4c", 0, 0.5, 0], ["Y", "4e", 0, 0, 0.235], ["P", "2a", 0, 0, 0], ["Se", "2b", 0, 0, 0.5], ["Se", "4d", 0, 0.5, 0.25]], "relaxed_in": "r²SCAN", "starting_structure": "a calculated one, made by putting other elements into a structure from the Materials Project or the Crystallography Open Database and relaxing it with the learned potential PET-OMat"}, "values": {"filled_shells": {"Y 4d": {"electrons_per_atom": 2.1, "centre_eV": null, "lower_mark_eV": null, "upper_mark_eV": -0.4}, "P 3p": {"electrons_per_atom": 4.0, "centre_eV": -3.56, "lower_mark_eV": -4.8, "upper_mark_eV": -3.0}, "Se 4p": {"electrons_per_atom": 4.6, "centre_eV": -5.18, "lower_mark_eV": -6.2, "upper_mark_eV": -4.1}}, "states_at_the_fermi_level_per_eV_per_atom": 0.37, "mean_states_per_eV_per_atom_in_ranges_from_the_fermi_level": {"−1.5 to 0 eV": 0.24, "−0.3 to 0 eV": 0.36, "0 to 0.3 eV": 0.38, "0 to 1.5 eV": 0.6}, "shares_at_the_fermi_level_percent": {"Y 4d": 85, "Se 4p": 6, "P 3p": 2, "the rest": 7}, "states_at_the_fermi_level_per_eV_per_atom_of_its_element": {"Y 4d": 0.62, "P 3p": 0.067, "Se 4p": 0.058}}, "ground_state": {"method": "r²SCAN", "program": "our DFT code", "energy_above_hull_meV_per_atom": 17, "magnetic_order": "none"}, "notes_on_the_results": {"notes": ["Part of Y 4d lies far down, among the s bands, which pull its lower mark down to −10.4 eV, and can pull its centre too, which comes out at −3.85 eV, so neither is given as a value.", "Within 1.5 eV of the Fermi level the density of states, per eV and atom and averaged over about 0.1 eV, is highest (0.81) at the upper end of that range. Within 1.5 eV of the Fermi level it is lowest (0.089) at the lower end of that range.", "The remaining notes are on the crystal's structure and ground state.", "The crystal lies 17 meV per atom above another structure of this formula, one from Alexandria in space group Cmmm."]}, "run_times": {"this_property": ["Our DFT code, r²SCAN single point with density of states (8 atoms, 7×7×7 k-mesh, 13×13×13 k-mesh for the density of states): 14 s on 16 vCPUs (AMD EPYC)."]}}